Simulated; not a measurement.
{"formula": "Mg6Bi2PN", "space_group": "Fm-3m", "property": "Seebeck coefficient against doping and temperature", "of": {"carriers": "electrons"}, "method": {"name": "Boltzmann equation at a constant relaxation time, on r²SCAN's bands with spin–orbit coupling", "program": "The DFT code and BoltzTraP2 26.3.1", "known_error": "In our tests on 18 doped crystals with gaps under 1 eV in r²SCAN, it missed 76 measured coefficients by 24 μV/K in the median, and nine in ten by under 100."}, "notes": ["BoltzTraP2 interpolated the bands from 61 k-points that symmetry leaves distinct, and misses further points near the edges by about 1 meV.", "The undoped values hang on the gap, and the coefficient above all on the assumption that electrons and holes have the same relaxation time. At 300 and 600 K they hold only for a perfect crystal, since a real one's defects can outnumber so few carriers. At 300 K the coefficient can be tens of μV/K off, since the sums count no state over 18 kT from the Fermi level.", "Each mass is that of one parabolic band with as many electrons and the same conductivity or Seebeck coefficient. Those are of the electrons alone, and count the undoped crystal's own among them.", "While one sign of carrier conducts, the coefficient depends on how the relaxation time changes with energy, and not on its length. The second set of values has scattering in proportion to the density of states, which in doped crystals missed measurements by more, nearly always falling short, and sometimes had the wrong sign.", "Doping only moves the Fermi level in the static crystal's bands, which is crude at 10²¹ per cm³. Phonon drag and polarons are left out, and whether the crystal can be so doped or so heated isn't calculated.", "The remaining notes are on the crystal's structure and ground state.", "The ground state's two gaps alone don't show whether spin–orbit coupling has inverted the bands.", "Without spin–orbit coupling, the gap in r²SCAN of a compound of Pb, Bi or Po can be far wider than the real one, as it is in PbTe and Bi₂Te₃.", "With spin–orbit coupling a gap in r²SCAN is usually too narrow, unless the bands are inverted, so it needn't be nearer the real one than the gap without."], "caution": "Some of these results are doubtful; see the notes after them.", "structure": {"cell": {"a": 9.273}, "sites": [["Mg", "24e", 0.27, 0, 0], ["Bi", "8c", 0.25, 0.25, 0.25], ["P", "4a", 0, 0, 0], ["N", "4b", 0.5, 0.5, 0.5]], "relaxed_in": "r²SCAN", "starting_structure": "a calculated one from the Materials Project"}, "values": {"net_doping_per_cm3": [1e+18, 1e+19, 1e+20, 1e+21], "seebeck_coefficient_microvolt_per_K": {"300 K": [-330, -206, -79, null], "600 K": [-492, -310, -147, null], "900 K": [-290, -370, -201, null]}, "seebeck_coefficient_with_scattering_by_density_of_states_microvolt_per_K": {"300 K": [-119, -14, -44, null], "600 K": [-291, -126, -68, null], "900 K": [-243, -210, -98, null]}, "conductivity_over_relaxation_time_1e18_per_ohm_m_s": {"300 K": [0.17, 1.4, 12, null], "600 K": [0.13, 1.2, 11, null], "900 K": [0.25, 1.1, 11, null]}, "undoped_seebeck_coefficient_microvolt_per_K": {"300 K": -199, "600 K": -117, "900 K": -131}, "undoped_seebeck_coefficient_with_scattering_by_density_of_states_microvolt_per_K": {"300 K": -810, "600 K": -300, "900 K": -172}, "undoped_conductivity_over_relaxation_time_1e18_per_ohm_m_s": {"300 K": 1.9e-05, "600 K": 0.016, "900 K": 0.21}, "undoped_carriers_of_each_sign_per_cm3": {"300 K": 63000000000000.0, "600 K": 7.3e+16, "900 K": 1.1e+18}, "fermi_level_above_the_conduction_band_bottom_eV": {"300 K": [0.0, 0.07, 0.19, null], "600 K": [-0.11, 0.01, 0.17, null], "900 K": [-0.21, -0.07, 0.13, null]}, "conductivity_mass_in_electron_masses": {"300 K": [0.17, 0.21, 0.24, null], "600 K": [0.22, 0.23, 0.25, null], "900 K": [0.25, 0.25, 0.27, null]}, "seebeck_mass_in_electron_masses": {"300 K": [0.28, 0.47, 0.59, null], "600 K": [0.52, 0.55, 0.64, null], "900 K": [0.63, 0.64, 0.7, null]}, "highest_power_factor_over_relaxation_time_1e10_W_per_m_K2_s": {"300 K": 8.0, "600 K": 28, "900 K": 55}, "doping_at_that_power_factor_per_cm3": {"300 K": 4e+19, "600 K": 6e+20, "900 K": 6e+20}, "seebeck_coefficient_at_that_power_factor_microvolt_per_K": {"300 K": -120, "600 K": -72, "900 K": -103}, "with_a_coefficient_of_at_least_100_microvolt_per_K": {"highest_power_factor_over_relaxation_time_1e10_W_per_m_K2_s": {"600 K": 26}, "doping_at_that_power_factor_per_cm3": {"600 K": 3e+20}, "seebeck_coefficient_at_that_power_factor_microvolt_per_K": {"600 K": -101}}, "gap_of_these_bands_eV": 0.55}, "ground_state": {"method": "r²SCAN", "program": "dft", "energy_above_hull_meV_per_atom": 35, "magnetic_order": "none"}, "notes_on_the_results": {"notes": ["The undoped crystal's own electrons and holes change the coefficient by 10 μV/K or more up to 10¹⁸ per cm³ at 900 K, and the second set's often at heavier doping and lower temperature too. Those values hang on the gap, and on giving electrons and holes the same relaxation time. r²SCAN usually makes a gap too narrow. HSE06 gives these bands a gap of 0.61 eV.", "The bands have a gap of 0.55 eV, against a gap of 0.92 eV without spin–orbit coupling.", "Within 0.3 eV of their bottom, the conduction bands have minima at Γ (one valley), at Γ (one valley, shared by 2 bands, 0.08 eV higher) and at X (3 valleys, 0.26 eV higher). Valleys with a barrier of under 15 meV between them count as one.", "A null Seebeck coefficient at one doping is where the Fermi level would lie over 0.5 eV beyond the gap, which wasn't calculated.", "The highest power factor is sought among the dopings of 10¹⁷ to 10²¹ per cm³ that give the coefficient the carriers' own sign, and leave the Fermi level within 0.5 eV of the gap. At 600 K its coefficient is under 100 μV/K in size, so the carriers' own conduction of heat would leave a poor thermoelectric."]}, "run_times": {"this_property": ["r²SCAN+SOC single point with band energies, 4 runs (10 atoms, 5×5×5 k-mesh): from 6 s (bands at 16 k-points) to 10 s (bands at 34 k-points) on 16 vCPUs (Intel Xeon), summing to 33 s.", "BoltzTraP2, band interpolation and Boltzmann transport (10 atoms, 6 bands, 61 irreducible k-points): 4 s on 4 vCPUs (AMD EPYC).", "BoltzTraP2, band interpolation and search for valleys (10 atoms, 6 bands, 61 irreducible k-points): 5 s on 4 vCPUs (AMD EPYC).", "Together these used 9.4 vCPU-minutes."]}}